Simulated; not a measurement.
{"formula": "Ag2WS4", "space_group": "P-42m", "property": "refractive index and optical absorption", "method": {"name": "r²SCAN+rVV10 by independent particles, moved to HSE06's gap, without excitons, local fields, phonons or spin–orbit coupling", "program": "dft", "known_error": "In our tests on 54 crystals with direct gaps over 1.2 eV, it missed the refractive index measured below the gap by 3% on average, while Abbe numbers were about a quarter too high, and absorption near the edge was often only half the measured."}, "notes": ["Local fields would lower the index and the absorption most for light polarised perpendicular to its layers. In our tests on four layered semiconductors, that index less the one within the layers was 0.2 to 0.6 too high, so a large birefringence may be half the real one, and a small one many times too small or of the wrong sign. If p, d or f levels of W form a band edge, spin–orbit coupling mixes them, which can brighten a weak or forbidden transition, though not one that parity forbids, and can shrink the spread between polarisations.", "The onsets share the error of HSE06's gap. In our tests on nine compounds of Cu with an early transition metal, HSE06 was usually too wide, by 0.3 eV on average, and in two such oxides of Ag it was within 0.25.", "The remaining notes are on the crystal's structure and ground state.", "r²SCAN+rVV10 puts Cu's and Ag's filled d levels too high, so such a compound's gap is typically 0.6 to 1.1 eV too narrow, and can close."], "values": {"refractive_index_at_long_wavelengths": 2.46, "electronic_permittivity": 6.03, "refractive_index_at_589_nm": 2.74, "refractive_index_at_589_nm_by_polarisation": {"across c": 2.73, "along c": 2.76}, "birefringence_at_long_wavelengths": 0.074, "birefringence_at_589_nm": 0.032, "abbe_number": null, "onset_of_direct_absorption_at_1_per_μm_eV": 2.27, "onset_above_band_gap_eV": 0.42, "onset_of_direct_absorption_at_10_per_μm_eV": 2.9, "direct_absorption_at_589_nm_per_μm": 0, "efficiency_of_an_ideal_solar_cell_0.5_μm_thick_by_direct_absorption_percent": 13.1}, "structure": {"cell": {"a": 5.859, "c": 5.283}, "sites": [["Ag", "2e", 0.5, 0, 0], ["W", "1a", 0, 0, 0], ["S", "4n", 0.2129, 0.2129, 0.2614]], "relaxed_in": "r²SCAN+rVV10", "starting_structure": "a guess, made by putting other elements into another crystal's structure, and relaxing or resizing it with learned potentials"}, "ground_state": {"method": "r²SCAN+rVV10", "program": "dft", "energy_above_hull_meV_per_atom": 128, "magnetic_order": "none"}, "notes_on_the_results": {"notes": ["Every transition is moved up by 0.63 eV, which makes the least direct gap 2.08 eV, as in HSE06. The band gap in HSE06 is 1.85 eV, and without phonons nothing is absorbed between the two.", "The transition across r²SCAN+rVV10's least direct gap, at M, is forbidden or nearly so: its Kane energy 2|p|²/m is under 0.01 eV. The first transition at that point whose mean Kane energy is 1 eV or more lies 2.76 eV higher.", "Some polarisation reaches 1 per μm at 2.24 eV, and at 2.74 eV all of them do, a spread of 0.49 eV. By axis, it is first reached at 2.74 eV across c and 2.24 eV along c.", "Up to 9 eV, the mean ε₂, smoothed, has peaks of 6.9 at 3.2 eV, 5.9 at 4.1 eV, 6.0 at 5.3 eV and 6.2 at 5.8 eV.", "The mean index rises by 0.2954 from 656 to 486 nm, for an Abbe number of 5.9, which doesn't count, since the crystal absorbs at or near those wavelengths.", "Sunlight (AM1.5G) offers 18.3 mA/cm² above the band gap of 1.85 eV, of which a film 500 nm thick on a mirror, with no reflection at its front, absorbs 9.3 by direct transitions. With only the radiative loss of a perfect absorber with that gap, a film's efficiency would be 13.1%.", "The remaining notes are on the crystal's structure and ground state.", "Another structure of this formula, one built by analogy with a form of Cu₂WS₄, in space group I-42m, lies 21 meV per atom below the crystal."]}, "run_times": {"this_property": ["HSE06 single point with band energies (7 atoms, 5×5×5 k-mesh, bands at 6 k-points): 25 s on 16 vCPUs (AMD EPYC).", "r²SCAN+rVV10 single point with independent-particle optics, 2 runs (7 atoms, 96 k-points): 15 s (1 k-point for the optics, 17 empty bands) and 88 s (39 empty bands) on 4 vCPUs (AMD EPYC).", "Together these used 14 vCPU-minutes."]}}